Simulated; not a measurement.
{"formula": "ZnSe", "space_group": "P6_3mc", "property": "spontaneous polarisation and its reversal", "method": {"name": "r²SCAN, by the Berry phase along a path from a relaxed non-polar structure, at 0 K", "program": "The DFT code, with our own scripts for that structure, the path, the branch and the barrier", "known_error": "In our tests on 22 ferroelectric phases, the polarisation at 0 K was typically 28% from the one measured at finite temperature and usually too high, by half or more in all five with barriers under 5 meV per atom. At worst it was 6.6 times the measured one in SrBi₂Ta₂O₉ and 3.5 times in Sn₂P₂S₆, or 1.9 and 2.3 times other published values, which we took up only after seeing those misses. No measurement tests the barrier or the field."}, "notes": ["The polarisation is the change from the reference, a non-polar structure halfway to the reversed crystal, on the one branch that the Berry phase follows over 6 points of a path from there to the crystal, which are interpolated and not relaxed. It is the charge that this route carries, and one that moves other atoms, or turns whole molecules, can give another size or the opposite sign.", "The reference was relaxed with its symmetry held, and is given with its own axes, origin and order of sites.", "The shifts of the crystal's sites run from the reference to the crystal, and are measured from the mean of the Se atoms.", "The reference is the top of the path. Another route could be easier.", "The ideal field comes from the path's steepest slope of the energy against the polarisation, with the whole crystal turning over at once. Real crystals switch at far lower fields, by moving the walls between domains, if they don't break down first.", "The remaining notes are on the crystal's structure and ground state.", "The gap in r²SCAN is typically 20 to 30% too narrow, by our tests."], "structure": {"cell": {"a": 4, "c": 6.57}, "sites": [["Zn", "2b", "1/3", "2/3", 0], ["Se", "2b", "1/3", "2/3", 0.374]], "relaxed_in": "r²SCAN", "starting_structure": "a measured one from the Crystallography Open Database"}, "values": {"spontaneous_polarisation_μC_per_cm2": 57.7, "switching_barrier_upper_bound_meV_per_atom": 190, "polar_well_depth_upper_bound_meV_per_atom": 190, "ideal_switching_field_upper_bound_MV_per_cm": 37.6, "its_components_along_the_axes_μC_per_cm2": {"c": 57.7}, "quanta_between_branches_μC_per_cm2": {"c": 116}, "shifts_along_the_polarisation_Å": {"Zn": 0.83, "Se": 0.0}, "reference_band_gap_eV": 0.87, "reference_energy_above_the_crystal_meV_per_atom": 190, "reference_structure": {"space_group": "P6_3/mmc", "cell": {"a": 4.149, "c": 6.192}, "sites": [["Zn", "2c", "1/3", "2/3", 0.25], ["Se", "2d", "1/3", "2/3", 0.75]]}}, "ground_state": {"method": "r²SCAN", "program": "dft", "energy_above_hull_meV_per_atom": 0, "magnetic_order": "none"}, "notes_on_the_results": {"notes": ["The path has a gap at every point that was calculated."]}, "run_times": {"this_property": ["r²SCAN relaxation, 3 runs (4 atoms): from 13 s (486 k-points, 5 steps) to 17 s (245 k-points, 6 steps) on 4 vCPUs (AMD EPYC), summing to 46 s.", "r²SCAN single point with band energies, 2 runs (4 atoms, 320 k-points): 3 s (bands at 4 k-points) and 4 s (bands at 129 k-points) on 4 vCPUs (AMD EPYC).", "r²SCAN single point with Berry-phase polarisation, 6 runs (4 atoms, 968 k-points): 14 to 18 s each on 4 vCPUs (AMD EPYC), summing to 95 s.", "Together these used 9.9 vCPU-minutes."]}}